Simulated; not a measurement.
{"title": "HF replacing NH₂ on (*N)₃Si(NH₂), on amorphous Si₃N₄ with 4.3 NH₂ and 4.3 NH per nm², at site 3", "sort": "exchange of an end group", "process": "chemical etching, by neutral molecules or atoms in a vacuum, with no ions, light or solvent", "equation": "(*N)₃Si(NH₂) + HF(g) → (*N)₃SiF + NH₃(g)", "notation": "A star marks an atom that is bound to the rest of the solid, a dot a dangling bond, and (g) one molecule or atom in the gas.", "surface": "amorphous Si₃N₄ with 4.3 NH₂ and 4.3 NH per nm². The values are those of this slab's site 3 alone, and a glass's other sites can differ widely, even with the same formula.", "molecules": ["HF, hydrogen fluoride"], "series": [{"series": "A molecule breaks one of a surface atom's bonds (the proton's relay: none; the surface: amorphous Si₃N₄ with 4.3 NH₂ and 4.3 NH per nm²; the site: 3; the bond: to NH₂; the atom's end groups: (NH₂); the atom's bonds to the solid: 3)", "what_changes": "the etchant", "here": "HF"}, {"series": "A molecule breaks one of a surface atom's bonds (the etchant: HF; the surface: amorphous Si₃N₄ with 4.3 NH₂ and 4.3 NH per nm²; the site: 3; the bond: to NH₂; the atom's end groups: (NH₂); the atom's bonds to the solid: 3)", "what_changes": "the proton's relay", "here": "none"}, {"series": "A molecule breaks one of a surface atom's bonds (the etchant: HF; the proton's relay: none; the atom's end groups: (NH₂); the atom's bonds to the solid: 3; the kind of bond: an end group's)", "what_changes": "the surface and its site", "here": "amorphous Si₃N₄ with 4.3 NH₂ and 4.3 NH per nm²; site 3; (*N)₃Si(NH₂); bond to NH₂"}], "method": {"slab": "The slab was cut from a glass that learned NEP potentials quenched from the melt, and that r²SCAN+rVV10 relaxed to zero stress. Its lower part is held, and the cut bonds there are capped with H. The learned PET-MAD-S 1.6 annealed both the glass and the slab's top, and r²SCAN+rVV10 then chose among several forms. For this record DFT relaxed all but the 39 held atoms of the slab's 105 (Si₃₁N₄₆H₂₈), in a periodic cell of 10.73 by 10.87 Å at 87° (1.16 nm²) that is 22.5 Å high. The cell's sides and the held atoms' places were set beforehand, with our DFT code, another plane-wave PAW code.", "dft": "Plane-wave PAW DFT in VASP 6.6.1, with a cutoff of 500 eV, the Γ point alone, Gaussian smearing of 0.01 eV and a dipole correction. Each gas is one molecule in a box, at the same cutoff. The PAW datasets are VASP's F_GW_new, H_GW, N_GW_new and Si, whose projectors are applied in real space on slabs. Structures were converged on r²SCAN+rVV10's own forces, to 0.03 eV/Å unless a doubt says otherwise, by our optimiser, in which a learned potential only chooses the next point. Each energy is then a single point from a fresh start, with its total moment held at a whole number. Where a closed shell on a slab had orbitals that polarise easily, or a narrow gap, a start with opposed moments was tried too, and a triplet if that won, if the gap was narrow or, in r²SCAN+rVV10, if one atom had filled and empty levels close together. A molecule with a small gap was tried at other total moments. Other methods began from r²SCAN+rVV10's moments, and on a slab kept an open shell's total. The lowest state is given, and that search can miss a lower one. The values in HSE06-D3(BJ), rev-vdW-DF2 and RPBE are such single points on r²SCAN+rVV10's structures, and not those methods' own minima or saddles. RPBE has no dispersion term, so can put a state that dispersion binds, as it does a large adsorbed molecule, far too high. Short launches in RPBE start each run, seed its spins, and print the charges of r²SCAN+rVV10's orbitals, which they then hold still. Their energies and forces, of which VASP can warn, aren't used. HSE06's exact exchange is on VASP's coarser grid (PRECFOCK = Fast), which by an estimate puts about 1% of such cases off by 0.02 to 0.05 eV, or over 10% of a small value.", "search": "Paths were searched with the potential PET-MAD (PET-MAD-S 1.6, learned from r²SCAN without spin), with D3(BJ) added. From 1 choice of reacting atoms it relaxed 153 poses with the bonds half made, tried to climb from 3 of them to saddles, and drove the bonds from 16 other starts, and found 19 paths, repeats included. 2 of the lowest paths were then tried in DFT. The record gives one that runs downhill from the gas if there is one, and otherwise the lowest, preferring those without side reactions. Each saddle has a negative curvature in DFT, and was followed down on both sides. A lower path, or another reaction altogether, may exist. Any barrier between the gas and the path's start wasn't searched for in DFT. Beside those counts, a second search from 22 new starts, with another learned potential, offered DFT one further path. The lowest product was also sought by a second search, from new starts. Adsorbed forms were then sought again, by 113 relaxations on PET-MAD, this time also keeping those in which a proton passes to a base. Some began on the nearby NH₂ groups, which was only tried for hydrogen halides. DFT relaxed 2 of the new forms.", "clusters": "A value “on a cluster” is the slab's in HSE06-D3(BJ), plus the named method's less HSE06-D3(BJ)'s on H9FN4Si, which is cut from each structure around the reacting atoms, with H on its 6 cut bonds. A gas is its own cluster. Those runs are PySCF's, all-electron and scalar-relativistic (X2C), with density fitting and no counterpoise correction. The functionals are in x2c-TZVPPall with added diffuse functions, and the VV10 and rVV10 terms are evaluated on densities that were converged without them. CCSD(T) is on restricted Hartree–Fock orbitals in x2c-TZVPPall, with a frozen core, and without the empty natural orbitals that MP2 and HSE06 hardly fill. MP2 adds those orbitals and the step to x2c-QZVPPall with diffuse functions, without extrapolating. Whatever the cluster leaves out, such as most of a molecule's binding by dispersion, stays the hybrid's. As a test of the cut, the change from r²SCAN+rVV10 to HSE06-D3(BJ) in the barrier differs by 0.01 eV between cluster and slab, or 1% of that value. In six steps of deposition, ωB97M-V's values on a cluster lay a mean 0.07 eV (6%) from its values on the whole slab in our DFT code, mostly binding more, and 0.19 eV (25%) for one adsorption.", "zero_point_terms": "They are harmonic, from the vibrations of 9 atoms at and around the reacting bonds, with all the others held. DFT's are from central differences of 0.03 Å, which soften the turning of an X–H, so that a free H₂'s or HF's reads up to about 200i cm⁻¹. "}, "known_errors": ["Where 17 saddles from the same search were set against experiments, mostly for small molecules on silicon and metals, r²SCAN+rVV10's energy from the gas was off by 0.38 eV on average (70% of their mean size), and too low in 16. Against seven measured activation energies of eliminations from silanes, halodisilanes and germanes in the gas, r²SCAN+rVV10 with zero-point terms was off by 0.18 eV on average (8%), and missed our mark on the changes between like reactions (0.28 eV off, or about 100% of their mean size). On those molecules ωB97M-V (7%) and CCSD(T) (5%) met our marks. The highest step of one atom's removal didn't predict the measured activation energies of eight whole etches of Si and SiO₂, and missed our mark. Three of those, all by halogens or their atoms, had a stage for which no path to a stable product was found, and the other five were off by 0.8 eV on average (about 80%). These checks, and any counts of repeated searches, are from calculations in our DFT code, another code. The quickest 26 of 28 steps that were searched afresh in both codes had the same sort of outcome, though in one a search found only a part of the path. Their r²SCAN+rVV10 barriers and other energies differed by a mean 0.018 eV (under 2%), and by at most 0.05 eV but for two reaction energies (0.13 and 0.28 eV), whose searches probably found different products. The other 2 weren't compared.", "In a random 44 steps with a whole barrier, a harder search from another seed moved that by a mean 0.04 eV (3%), and lowered no highest saddle by over 0.05 eV, but in two it found only a barrier 0.3 or 0.5 eV (5 or 48%) higher. Of eight with a partial or stray path, it lowered one by 1.05 eV (75% of those barriers' mean). Of 11 with no barrier, it gave a saddle in one. ", "Energies are electronic ones, extrapolated to no smearing, with no zero-point, thermal or entropy terms and no spin–orbit coupling. They hold for this slab and coverage, and the slab's size wasn't varied for this case.", "A lower adsorbed form may still lie nearby. "], "doubts": ["This is one patch of 1.2 nm² of one glass, whose sites differ from each other and from other patches'. Its top has tetrahedra that share an edge, which may be unusually reactive."], "reacting_bonds": {"mechanism_searched": "The reacting Si atom gains F, and the N atom from which it parts gains H.", "site_and_mechanism": "directly", "bonds_to_form": ["Si63–F106", "N97–H107"], "bonds_to_break": ["F106–H107", "Si63–N97"]}, "outcome": "Two saddles were found on the path.", "values": [{"quantity": "barrier", "definition": "The energy of saddle 1 less that of the path's start. It's the path's largest rise from a minimum to a later saddle.", "eV": {"r²SCAN+rVV10": 1.02, "CCSD(T) on a cluster": 1.11, "HSE06-D3(BJ)": 1.12, "rev-vdW-DF2": 0.97, "RPBE": 1.16, "ωB97M-V on a cluster": 1.02}, "agreement": "The slab's 3 methods with dispersion span 0.15 eV, or 15% of r²SCAN+rVV10's value.", "zero_point_term_to_add_eV": {"r²SCAN+rVV10": 0.05}}, {"quantity": "saddle's energy from the gas", "definition": "The energy of saddle 1 less that of the reactants apart. It's negative where the saddle lies below the gas's level.", "eV": {"r²SCAN+rVV10": 0.01, "CCSD(T) on a cluster": 0.27, "HSE06-D3(BJ)": 0.17, "rev-vdW-DF2": 0.0, "RPBE": 0.52, "ωB97M-V on a cluster": 0.14}, "agreement": "The slab's 3 methods with dispersion span 0.17 eV.", "zero_point_term_to_add_eV": {"r²SCAN+rVV10": 0.15}}, {"quantity": "reverse barrier", "definition": "The energy of saddle 1 less that of the path's end. It's the largest such rise on the way back from the path's end.", "eV": {"r²SCAN+rVV10": 1.46, "CCSD(T) on a cluster": 1.65, "HSE06-D3(BJ)": 1.52, "rev-vdW-DF2": 1.33, "RPBE": 1.76, "ωB97M-V on a cluster": 1.52}, "agreement": "The slab's 3 methods with dispersion span 0.19 eV, or 13% of r²SCAN+rVV10's value.", "zero_point_term_to_add_eV": {"r²SCAN+rVV10": 0.04}}, {"quantity": "adsorption energy", "definition": "The energy of the path's start less that of the reactants apart. It's negative where the gas binds, before it reacts. Only places near the reacting sites were searched.", "eV": {"r²SCAN+rVV10": -1.01, "CCSD(T) on a cluster": -0.83, "HSE06-D3(BJ)": -0.94, "rev-vdW-DF2": -0.97, "RPBE": -0.65, "ωB97M-V on a cluster": -0.88}, "agreement": "The slab's 3 methods with dispersion agree on the sign, and span 0.07 eV, or 7% of r²SCAN+rVV10's value. RPBE, without dispersion, has the same sign as r²SCAN+rVV10.", "zero_point_term_to_add_eV": {"r²SCAN+rVV10": 0.09}}, {"quantity": "reaction energy", "definition": "The energy of the products apart less that of the reactants apart. It's negative where the step releases energy. The surface after was relaxed from this path's end, and may not be in its lowest form.", "eV": {"r²SCAN+rVV10": -1.06, "CCSD(T) on a cluster": -0.99, "HSE06-D3(BJ)": -0.95, "rev-vdW-DF2": -0.98, "RPBE": -1.18, "ωB97M-V on a cluster": -1.0}, "agreement": "The slab's 3 methods with dispersion agree on the sign, and span 0.11 eV, or 10% of r²SCAN+rVV10's value. RPBE, without dispersion, has the same sign as r²SCAN+rVV10.", "zero_point_term_to_add_eV": {"r²SCAN+rVV10": 0.04}}, {"quantity": "reaction energy before anything leaves", "definition": "The energy of the path's end less that of the reactants apart.", "eV": {"r²SCAN+rVV10": -1.45, "CCSD(T) on a cluster": -1.38, "HSE06-D3(BJ)": -1.34, "rev-vdW-DF2": -1.34, "RPBE": -1.25, "ωB97M-V on a cluster": -1.38}, "agreement": "The slab's 3 methods with dispersion agree on the sign, and span 0.11 eV, or 8% of r²SCAN+rVV10's value. RPBE, without dispersion, has the same sign as r²SCAN+rVV10.", "zero_point_term_to_add_eV": {"r²SCAN+rVV10": 0.11}}, {"quantity": "desorption energy of what leaves", "definition": "The energy of the products apart less that of the path's end. It includes the surface's relaxation afterwards, and no barrier to it was searched for.", "eV": {"r²SCAN+rVV10": 0.39, "CCSD(T) on a cluster": 0.38, "HSE06-D3(BJ)": 0.39, "rev-vdW-DF2": 0.36, "RPBE": 0.07, "ωB97M-V on a cluster": 0.39}, "agreement": "The slab's 3 methods with dispersion agree on the sign, and span 0.03 eV, or 8% of r²SCAN+rVV10's value. RPBE, without dispersion, has the same sign as r²SCAN+rVV10.", "zero_point_term_to_add_eV": {"r²SCAN+rVV10": -0.06}}], "rate_constants": {"about": "log₁₀ of rates in s⁻¹ over one saddle at one site, by harmonic transition-state theory. Each takes its method's energies, and r²SCAN+rVV10's quantum vibrations of the atoms that the zero-point terms cover, with those under 50 cm⁻¹ raised to that. The spread is that of the methods with dispersion. It isn't the whole error, since tunnelling, other paths, anharmonic motion and the other atoms' entropy are left out. None is given where a barrier is too low for the theory, or from a molecule that the method binds by under 3kT. They haven't been checked against measurements, and aren't rates of growth or etching.", "tables": [{"of": "From the gas over saddle 1. It's for a free site and an ideal gas at 1 Torr, and holds while adsorbed molecules mostly desorb again. None is given where they would mostly fill the site.", "rates": [{"celsius": 250, "log10_per_second": {"r²SCAN+rVV10": 0.9, "CCSD(T) on a cluster": -1.7, "HSE06-D3(BJ)": -0.7, "rev-vdW-DF2": 1.0, "RPBE": -4.0, "ωB97M-V on a cluster": -0.4}, "spread_in_decades": 2.7}, {"celsius": 600, "log10_per_second": {"r²SCAN+rVV10": 1.3, "CCSD(T) on a cluster": -0.2, "HSE06-D3(BJ)": 0.4, "rev-vdW-DF2": 1.4, "RPBE": -1.6, "ωB97M-V on a cluster": 0.6}, "spread_in_decades": 1.6}]}, {"of": "From the path's start over saddle 1. The molecule can desorb instead, so this doesn't rank gases by how readily they react.", "rates": [{"celsius": 25, "log10_per_second": {"r²SCAN+rVV10": -6.1, "CCSD(T) on a cluster": -7.5, "HSE06-D3(BJ)": -7.7, "rev-vdW-DF2": -5.2, "RPBE": -8.5, "ωB97M-V on a cluster": -6.0}, "spread_in_decades": 2.5}, {"celsius": 250, "log10_per_second": {"r²SCAN+rVV10": 1.8, "CCSD(T) on a cluster": 1.0, "HSE06-D3(BJ)": 0.9, "rev-vdW-DF2": 2.3, "RPBE": 0.4, "ωB97M-V on a cluster": 1.8}, "spread_in_decades": 1.4}, {"celsius": 600, "log10_per_second": {"r²SCAN+rVV10": 5.9, "CCSD(T) on a cluster": 5.4, "HSE06-D3(BJ)": 5.4, "rev-vdW-DF2": 6.2, "RPBE": 5.1, "ωB97M-V on a cluster": 6.0}, "spread_in_decades": 0.8}]}, {"of": "Backwards from the path's end over saddle 1. The molecule can desorb instead, so this doesn't rank gases by how readily they react.", "rates": [{"celsius": 25, "log10_per_second": {"r²SCAN+rVV10": -14.0, "CCSD(T) on a cluster": -17.2, "HSE06-D3(BJ)": -14.9, "rev-vdW-DF2": -11.8, "RPBE": null, "ωB97M-V on a cluster": -15.0}, "spread_in_decades": 5.4}, {"celsius": 250, "log10_per_second": {"r²SCAN+rVV10": -3.3, "CCSD(T) on a cluster": -5.2, "HSE06-D3(BJ)": -3.9, "rev-vdW-DF2": -2.1, "RPBE": null, "ωB97M-V on a cluster": -3.9}, "spread_in_decades": 3.1}, {"celsius": 600, "log10_per_second": {"r²SCAN+rVV10": 2.3, "CCSD(T) on a cluster": 1.2, "HSE06-D3(BJ)": 1.9, "rev-vdW-DF2": 3.0, "RPBE": null, "ωB97M-V on a cluster": 1.9}, "spread_in_decades": 1.8}]}]}, "notes": ["A separate search over sites and conformers found no product of this equation alone that lies more than 0.05 eV below this path's."], "states": {"about": "All of these are r²SCAN+rVV10's, unless a key names another method. An atom's number is its place in the cell, and a bonded neighbour is any atom within about 1.3 times the sum of the covalent radii, which at a saddle can be a mere contact. Energies count from the surface before the step, with any arriving gas far away. An imaginary wavenumber is from DFT's curvature along a direction that the optimiser's model gave, so its size is roughly a lower limit. Stiff vibrations are the harmonic ones above 1300 cm⁻¹, of the atoms around the reacting bonds alone. A slab's gap and edges are those of the whole thin slab at its k-points, surface states and underside included, so they aren't the material's own. Where a molecule has no bound empty level, its LUMO is a state of its box. The dipole is the whole cell's, and is positive where its positive end is on top. Bader's charges are from VASP's smooth valence density, in basins that critic2 found, and in tests lay up to 0.23 e from those of our DFT code (about 6% of Si's, and 10% of H's). ", "in_order": [{"state": "the surface before the step", "is": "a minimum", "lengths_Å": {"Si63–N97": 1.72}, "stiff_vibrations_per_cm": [1545, 3507, 3607], "bonded_neighbours_Å": {"Si63": "N97 1.72, N66 1.75, N53 1.77, N45 1.77", "N97": "H98 1.01, H99 1.01, Si63 1.72"}, "bader_charges_e": {"Si63": 3.08, "N97": -1.64}, "gap_eV": {"r²SCAN+rVV10": 3.74, "HSE06-D3(BJ)": 4.34}, "band_edges_from_the_vacuum_eV": {"r²SCAN+rVV10": {"highest_filled": -4.52, "lowest_empty": -0.78}, "HSE06-D3(BJ)": {"highest_filled": -5.17, "lowest_empty": -0.83}}, "dipole_e_Å": 0.48}, {"state": "the arriving gas", "is": "a molecule of HF", "lengths_Å": {"F106–H107": 0.92}, "stiff_vibrations_per_cm": [4055], "bonded_neighbours_Å": {"F106": "H107 0.92", "H107": "F106 0.92"}, "bader_charges_e": {"F106": -0.77, "H107": 0.77}, "homo_lumo_gap_eV": {"r²SCAN+rVV10": 9.72, "HSE06-D3(BJ)": 10.73}}, {"state": "the path's start", "is": "a minimum", "energy_eV": -1.01, "lengths_Å": {"Si63–F106": 3.47, "N97–H107": 1.52, "F106–H107": 1.01, "Si63–N97": 1.77}, "stiff_vibrations_per_cm": [1548, 2356, 3433, 3522], "bonded_neighbours_Å": {"Si63": "N66 1.74, N53 1.74, N45 1.75, N97 1.77", "N97": "H98 1.02, H99 1.02, Si63 1.77", "F106": "H107 1.01", "H107": "F106 1.01"}, "bader_charges_e": {"Si63": 3.08, "N97": -1.6, "F106": -0.83, "H107": 0.72, "sum over the atoms from the gas": -0.11}, "gap_eV": {"r²SCAN+rVV10": 3.86, "HSE06-D3(BJ)": 4.54}, "dipole_e_Å": 0.29}, {"state": "saddle 1", "is": "a saddle", "energy_eV": 0.01, "lengths_Å": {"Si63–F106": 2.2, "N97–H107": 1.03, "F106–H107": 1.72, "Si63–N97": 1.88}, "angles_deg": {"H107–F106–Si63": 71, "N97–Si63–F106": 69, "F106–H107–N97": 114, "Si63–N97–H107": 101}, "imaginary_wavenumber_per_cm": 249, "stiff_vibrations_per_cm": [1524, 1651, 3207, 3279, 3461], "bonded_neighbours_Å": {"Si63": "N66 1.73, N45 1.75, N53 1.81, N97 1.88, F106 2.20", "N97": "H98 1.02, H99 1.03, H107 1.03, Si63 1.88", "F106": "Si63 2.20", "H107": "N97 1.03"}, "bader_charges_e": {"Si63": 3.08, "N97": -1.55, "F106": -0.85, "H107": 0.56}, "gap_eV": {"r²SCAN+rVV10": 3.66, "HSE06-D3(BJ)": 4.31}, "dipole_e_Å": 0.49}, {"state": "intermediate 1", "is": "a minimum", "energy_eV": -0.22, "lengths_Å": {"Si63–F106": 1.74, "N97–H107": 1.02, "F106–H107": 2.11, "Si63–N97": 1.97}}, {"state": "saddle 2", "is": "a saddle", "energy_eV": -0.08, "lengths_Å": {"Si63–F106": 1.67, "N97–H107": 1.01, "F106–H107": 2.31, "Si63–N97": 2.4}, "angles_deg": {"H107–F106–Si63": 86, "N97–Si63–F106": 68, "F106–H107–N97": 81, "Si63–N97–H107": 100}, "stiff_vibrations_per_cm": [1616, 1626, 3435, 3575, 3581], "bonded_neighbours_Å": {"Si63": "F106 1.67, N66 1.76, N45 1.80, N53 1.81", "N97": "H107 1.01, H98 1.01, H99 1.01", "F106": "Si63 1.67", "H107": "N97 1.01"}, "bader_charges_e": {"Si63": 3.08, "N97": -1.32, "F106": -0.88, "H107": 0.44}, "gap_eV": {"r²SCAN+rVV10": 3.56, "HSE06-D3(BJ)": 4.22}, "dipole_e_Å": 0.57}, {"state": "the path's end", "is": "a minimum", "energy_eV": -1.45, "lengths_Å": {"Si63–F106": 1.62, "N97–H107": 1.02, "F106–H107": 3.02, "Si63–N97": 5.25}, "stiff_vibrations_per_cm": [1650, 1667, 3422, 3532, 3564], "bonded_neighbours_Å": {"Si63": "F106 1.62, N53 1.74, N66 1.74, N45 1.75", "N97": "H99 1.01, H98 1.02, H107 1.02", "F106": "Si63 1.62", "H107": "N97 1.02"}, "bader_charges_e": {"Si63": 3.13, "N97": -1.27, "F106": -0.87, "H107": 0.44}, "gap_eV": {"r²SCAN+rVV10": 3.86, "HSE06-D3(BJ)": 4.53}, "dipole_e_Å": 0.38}, {"state": "the surface after the step", "is": "a minimum", "lengths_Å": {"Si63–F106": 1.61}, "bonded_neighbours_Å": {"Si63": "F106 1.61, N53 1.74, N66 1.74, N45 1.75", "F106": "Si63 1.61"}, "bader_charges_e": {"Si63": 3.13, "F106": -0.87}, "gap_eV": {"r²SCAN+rVV10": 3.86, "HSE06-D3(BJ)": 4.51}, "band_edges_from_the_vacuum_eV": {"r²SCAN+rVV10": {"highest_filled": -4.72, "lowest_empty": -0.86}, "HSE06-D3(BJ)": {"highest_filled": -5.37, "lowest_empty": -0.85}}, "dipole_e_Å": 0.34}, {"state": "the leaving gas", "is": "a molecule of NH₃", "lengths_Å": {"N97–H107": 1.01}, "stiff_vibrations_per_cm": [1662, 1662, 3443, 3565, 3565], "bonded_neighbours_Å": {"N97": "H107 1.01, H98 1.01, H99 1.01", "H107": "N97 1.01"}, "bader_charges_e": {"N97": -1.2, "H107": 0.39}, "homo_lumo_gap_eV": {"r²SCAN+rVV10": 6.21, "HSE06-D3(BJ)": 6.76}}]}, "structures": {"about": "Positions in Å of the reacting groups and the atoms that hold them, with the vacuum along +z. The minima and saddles are r²SCAN+rVV10's. The slab is periodic in its plane, so two bonded atoms may be printed a cell apart.", "the path's start": "N45 2.29 5.35 11.26; N53 -0.20 4.12 11.85; Si63 1.46 4.25 12.34; N66 2.23 2.70 12.57; N97 1.66 4.99 13.94; H98 1.26 5.93 13.99; H99 1.27 4.43 14.68; F106 4.16 5.11 14.35; H107 3.16 5.09 14.20", "saddle 1": "N45 2.28 5.36 11.25; N53 -0.15 4.11 11.85; Si63 1.56 4.28 12.43; N66 2.23 2.69 12.58; N97 1.04 4.93 14.12; H98 0.19 5.49 14.11; H99 0.90 4.08 14.69; F106 3.32 4.86 13.62; H107 1.90 5.40 14.43", "saddle 2": "N45 2.25 5.35 11.21; N53 -0.14 4.12 11.89; Si63 1.55 4.32 12.50; N66 2.21 2.68 12.61; N97 0.38 5.11 14.44; H98 -0.64 5.15 14.46; H99 0.72 4.57 15.23; F106 2.60 4.94 13.64; H107 0.76 6.05 14.50", "the path's end": "N45 2.31 5.34 11.29; N53 -0.21 4.12 11.82; Si63 1.44 4.24 12.34; N66 2.23 2.72 12.59; N97 -1.24 7.14 15.79; H98 -0.70 8.00 15.68; H99 -1.09 6.82 16.74; F106 1.40 4.94 13.79; H107 -0.81 6.45 15.18"}, "run_times": ["search for the step's paths with the learned potential PET-MAD and D3(BJ) (107 atoms): 2,352 s on 16 vCPUs (AMD EPYC).", "starts for a second search with the learned potential PET-MAD and D3(BJ) (107 atoms): 359 s on 8 vCPUs (AMD EPYC).", "searches for saddles and their ends with a learned potential, and not DFT (107 atoms): 87 s on one shared H100.", "single points on a second search's paths with the learned potential PET-MAD and D3(BJ) (107 atoms): 91 s on 4 vCPUs (AMD EPYC).", "search for the lowest product with the learned potential PET-MAD and D3(BJ) (107 atoms): 423 s on 16 vCPUs (AMD EPYC).", "first guesses at the step's saddles with the learned potential PET-MAD and D3(BJ) (107 atoms): 520 s on 16 vCPUs (AMD EPYC).", "relaxations with a learned potential, and not DFT (103 atoms): 23 s on one shared H100.", "checks of the proposed structures with the learned potential PET-MAD and D3(BJ) (107 atoms): 50 s on 8 vCPUs (AMD EPYC).", "search for adsorbed complexes with the learned potential PET-MAD and D3(BJ) (107 atoms): 567 s on 16 vCPUs (Intel Xeon).", "single points of a molecule or a capped cluster in HSE06-D3(BJ), ωB97M-V, r²SCAN+rVV10, in a triple-zeta basis, in PySCF, 8 runs (2 to 15 atoms): 10 to 130 s each on 8 vCPUs (AMD EPYC, Intel Xeon).", "CCSD(T) of a molecule or a capped cluster in a triple-zeta basis, with MP2 in a quadruple-zeta one, in PySCF, 8 runs (2 to 15 atoms): 10 to 195 s each on 8 vCPUs (AMD EPYC, Intel Xeon)."]}